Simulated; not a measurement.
{"formula": "HfNiPdZn", "space_group": "I-4m2", "property": "Bader charges", "method": {"name": "r²SCAN, with Bader's analysis of the density", "program": "our DFT code", "known_error": "In our tests on over 100 crystals, our DFT code's and VASP's mean charges of an element differed by 0.01 e in the median, and by about 0.3 e at most, in perchlorates, where our DFT code's match a calculation with all the electrons."}, "notes": ["A Bader charge is not an oxidation state: in a salt it's usually smaller, and in an alloy it also counts how the atoms share the space.", "Our own script averages the atoms' charges, and gives any maximum of the density on a bond between two like atoms of a non-metal or metalloid to those atoms.", "Electrons between the atoms, as in an electride, count as an atom's unless the density has a maximum there.", "The values leave out spin–orbit coupling."], "values": {"mean_charges_e": {"Hf": 1.63, "Ni": -0.57, "Pd": -1.01, "Zn": -0.04}, "mean_basin_volumes_Å3": {"Hf": 12.9, "Ni": 14.4, "Pd": 18.4, "Zn": 13.2}}, "structure": {"cell": {"a": 3.974, "c": 7.455}, "sites": [["Hf", "2a", 0, 0, 0], ["Ni", "2c", 0, 0.5, 0.25], ["Pd", "2d", 0, 0.5, 0.75], ["Zn", "2b", 0, 0, 0.5]], "relaxed_in": "r²SCAN", "starting_structure": "a calculated one from the Alexandria database"}, "ground_state": {"method": "r²SCAN", "program": "our DFT code", "energy_above_hull_meV_per_atom": 56, "magnetic_order": "none"}, "run_times": {"this_property": ["Our DFT code, r²SCAN single point with Bader charges (4 atoms, 3,456 k-points): 52 s on 4 vCPUs (Intel Xeon)."]}}